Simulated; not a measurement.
{"material": "amorphous Al₀.₈Ga₀.₂O₁.₅ on monolayer MoSe₂", "family": "amorphous insulators on monolayer channels", "design": {"channel": "MoSe2", "host": "Al", "guest": "Ga", "share": 0.2, "nitrogen": 0}, "what": "one periodic stack of amorphous Al₀.₈Ga₀.₂O₁.₅ and monolayer MoSe₂, with two interfaces", "formula": "Al48Ga12Mo12H8O94Se24", "method": "A stack is periodic, with one perfect trigonal prismatic sheet of 12 formula units between the two faces of a film of the insulator. The film was melted and quenched alone by the learned potential PET-MAD, with every mass set to 25 u, and four hydrogens on each face, which extra anions balance (two H₂O in an oxide). Restraints kept it within 21 Å, the anions apart, and each hydrogen on an anion near its face. That potential, with D3's dispersion, laid the sheet on the film and set the stack's height. Then r²SCAN+rVV10 relaxed its atoms for up to about eight steps at Γ, and r²SCAN at one other k-point lined up the sheet and the film's middle by the potentials at their atoms. The insulator's edges are medians over 6 cells of the glass alone, which PET-MAD quenched and r²SCAN relaxed. They are from PBE0 with 1/ε∞ of exact exchange, in one snapshot of PET-MAD's zero-point and 300 K vibrations. The sheet is cut from the 2H crystal, as r²SCAN+rVV10 relaxes that. Its edges are the free sheet's in HSE06, each moved as spin–orbit coupling moves r²SCAN's. The code is our DFT code, but for the crystal, the spin–orbit shifts and the glass's ε∞, which are VASP's.", "check_against_measurements": {"summary": "This method failed its check, against 20 barriers for holes by photoemission on MoS₂ and WS₂ of one or more layers. A change of insulator was 1.31 eV off (root mean square), where 0.5 was allowed and predicting no change gives 1.28. The values were 1.0 eV off, and the worst, one each of TiO₂ and ZnO, 2.5 eV. Three changes of channel on silica were 0.95 eV off, against 0.57. Six conduction edges by internal photoemission were from 0.4 eV too low to 1.4 eV too high. These figures are from before hydrogen was tethered to the anions in the melt. The channel's gap, which the barrier for electrons subtracts, is unchecked, as are the density, the permittivity and the bonds.", "properties": {}}, "caveats": ["The barriers rest on the dipoles of the film's faces, which the potential and the assumed amount of hydrogen set, and the standard errors leave that out. The potential feels no long-range field, and nothing keeps a film unpolarised. So a stack's barriers are for the film's middle, between faces whose own can differ by 2 eV. An insulator that is grown on a sheet may meet it quite differently, and its screening of the sheet's gap isn't included.", "A stack has a gap if r²SCAN gives it over 0.3 eV at its one k-point. The others are averaged in, and the mean is unsound if they are the majority.", "By our own rule, a cell is partly crystallised if its cations' strongest Bragg peak is over half a perfect crystal's. Glassy ones have 0.15 to 0.4 of it, and some lie between.", "The hybrid's gaps of these glasses can miss those of real films by about 2 eV either way. Silica's is 9.9 eV against a measured 8.9 (Afanas'ev and Stesmans, 2000).", "The quick quench leaves defects in some films, such as molecules of water, or silicon with under four anions."], "this_stack": {"electron_barrier_ev": 1.897, "hole_barrier_ev": 2.906, "r2scan_gap_at_one_k_point_ev": 1.998}, "mean_of_all_stacks": {"electron_barrier_ev": 1.09, "hole_barrier_ev": 3.712, "percent_with_a_gap": 100.0}, "partly_crystallised": false, "strongest_bragg_peak_of_the_cations": 0.179, "closest_pair_across_without_hydrogen": {"atoms": "Se–O", "angstrom": 2.85}, "hydrogens_on_no_anion": 0, "oxygens_with_two_or_more_hydrogens": 0, "quench_ps": 15.0, "structure_from_learned_potential": {"lattice_angstrom": [[11.46, 0.0, 0.0], [-5.73, 9.924, 0.0], [0.0, 0.0, 25.604]], "sites_fractional": [["Mo", 0.1837, 0.6804, 0.065], ["Se", 0.8485, 0.3457, 0.0013], ["Se", 0.8474, 0.3441, 0.1298], ["Mo", 0.3487, 0.0139, 0.0656], ["Se", 0.0156, 0.681, 0.0013], ["Se", 0.0182, 0.6825, 0.1287], ["Mo", 0.1808, 0.1789, 0.0672], ["Se", 0.8478, 0.8457, 0.0012], ["Se", 0.8481, 0.8468, 0.1306], ["Mo", 0.3487, 0.5138, 0.0664], ["Se", 0.0159, 0.179, 0.0015], ["Se", 0.0137, 0.1797, 0.1311], ["Mo", 0.5157, 0.8464, 0.0652], ["Se", 0.1823, 0.5123, 0.0008], ["Se", 0.1814, 0.5139, 0.1304], ["Mo", 0.5168, 0.3456, 0.0671], ["Se", 0.1807, 0.0141, 0.0022], ["Se", 0.1823, 0.0127, 0.1314], ["Mo", 0.6817, 0.6794, 0.0661], ["Se", 0.35, 0.3459, 0.0037], ["Se", 0.349, 0.347, 0.1313], ["Mo", 0.8481, 0.0128, 0.066], ["Se", 0.5152, 0.6784, 0.0011], ["Se", 0.5152, 0.6807, 0.1306], ["Mo", 0.6811, 0.1785, 0.0656], ["Se", 0.3492, 0.8481, 0.0003], ["Se", 0.3498, 0.8473, 0.1294], ["Mo", 0.849, 0.5125, 0.0657], ["Se", 0.5152, 0.1803, 0.0013], ["Se", 0.5153, 0.1779, 0.1311], ["Mo", 0.0152, 0.8483, 0.066], ["Se", 0.6819, 0.512, 0.0019], ["Se", 0.6836, 0.5138, 0.1311], ["Mo", 0.0152, 0.3458, 0.0658], ["Se", 0.6822, 0.0128, 0.0008], ["Se", 0.6808, 0.0122, 0.1302], ["Al", 0.6344, 0.319, 0.6937], ["O", 0.0332, 0.0705, 0.3731], ["O", 0.5269, 0.5347, 0.404], ["Al", 0.9322, 0.1404, 0.3715], ["O", 0.9524, 0.919, 0.656], ["O", 0.7984, 0.624, 0.4287], ["Al", 0.5816, 0.7302, 0.7352], ["O", 0.4144, 0.113, 0.5288], ["O", 0.1033, 0.9185, 0.5615], ["O", 0.1364, 0.6838, 0.5463], ["Ga", 0.2315, 0.3732, 0.3776], ["O", 0.7775, 0.0452, 0.3283], ["O", 0.7662, 0.385, 0.649], ["Al", 0.2512, 0.3, 0.6064], ["Ga", 0.7017, 0.8579, 0.3155], ["O", 0.9388, 0.3215, 0.6088], ["Al", 0.4375, 0.5882, 0.4527], ["O", 0.6274, 0.0979, 0.5963], ["Al", 0.9895, 0.2819, 0.6708], ["O", 0.2493, 0.6319, 0.7568], ["O", 0.1696, 0.923, 0.814], ["Ga", 0.8528, 0.462, 0.2966], ["O", 0.7755, 0.6614, 0.7089], ["O", 0.4495, 0.2402, 0.4467], ["O", 0.7511, 0.2862, 0.311], ["Al", 0.8148, 0.9497, 0.6497], ["O", 0.1294, 0.2685, 0.5456], ["O", 0.8328, 0.6404, 0.5371], ["O", 0.8521, 0.3104, 0.8407], ["O", 0.0182, 0.8224, 0.362], ["Al", 0.0091, 0.7381, 0.5538], ["Al", 0.3363, 0.0709, 0.4633], ["Al", 0.0438, 0.9563, 0.501], ["O", 0.6128, 0.8555, 0.8585], ["O", 0.68, 0.27, 0.7525], ["O", 0.365, 0.3201, 0.5501], ["Al", 0.6631, 0.1085, 0.3103], ["O", 0.9438, 0.5201, 0.2311], ["O", 0.8533, 0.1442, 0.4297], ["O", 0.0957, 0.6646, 0.8314], ["O", 0.3202, 0.0513, 0.903], ["O", 0.6572, 0.6262, 0.8898], ["O", 0.7172, 0.3524, 0.5536], ["Al", 0.564, 0.6744, 0.8518], ["O", 0.8582, 0.5095, 0.8982], ["Al", 0.4565, 0.8311, 0.4793], ["Al", 0.6894, 0.5766, 0.3722], ["Ga", 0.2629, 0.4155, 0.8427], ["Al", 0.0555, 0.4833, 0.3779], ["O", 0.3957, 0.9385, 0.4522], ["O", 0.2372, 0.3626, 0.7727], ["O", 0.8771, 0.3835, 0.4005], ["O", 0.5232, 0.9407, 0.6768], ["Al", 0.6163, 0.9513, 0.5651], ["Ga", 0.7688, 0.5145, 0.5961], ["O", 0.8535, 0.6567, 0.8115], ["O", 0.8415, 0.1859, 0.5229], ["O", 0.3223, 0.9416, 0.6141], ["O", 0.1728, 0.0903, 0.7212], ["Al", 0.2786, 0.0406, 0.5744], ["O", 0.1858, 0.0188, 0.2927], ["O", 0.3829, 0.6012, 0.8509], ["O", 0.2759, 0.7431, 0.245], ["Al", 0.2994, 0.263, 0.7379], ["O", 0.5695, 0.1097, 0.3668], ["O", 0.9418, 0.6732, 0.6216], ["O", 0.5648, 0.6379, 0.5044], ["O", 0.8348, 0.1101, 0.6767], ["O", 0.9013, 0.9626, 0.4947], ["O", 0.3658, 0.8397, 0.8427], ["Ga", 0.988, 0.7125, 0.4199], ["Al", 0.9276, 0.755, 0.6787], ["O", 0.7103, 0.064, 0.7833], ["O", 0.2566, 0.5498, 0.3697], ["Al", 0.146, 0.5943, 0.4884], ["Al", 0.0007, 0.3039, 0.5477], ["O", 0.4428, 0.8355, 0.5522], ["O", 0.7277, 0.9133, 0.5935], ["O", 0.498, 0.1894, 0.665], ["Ga", 0.1049, 0.6715, 0.2635], ["O", 0.2354, 0.133, 0.6142], ["Al", 0.2617, 0.6647, 0.8255], ["O", 0.7987, 0.5822, 0.3145], ["Al", 0.5752, 0.28, 0.5035], ["Al", 0.4605, 0.3528, 0.398], ["Al", 0.8933, 0.763, 0.3094], ["Ga", 0.6758, 0.0012, 0.7152], ["Al", 0.7625, 0.2678, 0.5984], ["O", 0.6058, 0.6465, 0.7873], ["O", 0.0494, 0.8044, 0.731], ["O", 0.3869, 0.212, 0.7788], ["O", 0.0863, 0.6198, 0.4263], ["O", 0.3169, 0.6414, 0.4842], ["Al", 0.0285, 0.7558, 0.7993], ["Al", 0.6901, 0.2883, 0.3875], ["O", 0.2463, 0.2854, 0.8846], ["Ga", 0.2893, 0.7746, 0.5894], ["Al", 0.4053, 0.9783, 0.3847], ["O", 0.1534, 0.4414, 0.6832], ["Al", 0.7106, 0.6058, 0.4882], ["O", 0.3227, 0.2949, 0.3554], ["Ga", 0.3594, 0.8003, 0.7156], ["O", 0.0271, 0.7822, 0.2609], ["Al", 0.2474, 0.2725, 0.4994], ["O", 0.0847, 0.2106, 0.6465], ["O", 0.3318, 0.9347, 0.7344], ["O", 0.2971, 0.3997, 0.4508], ["O", 0.6834, 0.257, 0.4581], ["O", 0.5059, 0.8217, 0.7624], ["Al", 0.8543, 0.2907, 0.4622], ["O", 0.0329, 0.553, 0.32], ["Al", 0.1427, 0.4481, 0.7523], ["Al", 0.7496, 0.5532, 0.8666], ["O", 0.9622, 0.3219, 0.742], ["O", 0.1284, 0.4701, 0.8342], ["O", 0.5875, 0.4317, 0.7211], ["Al", 0.3302, 0.9767, 0.8461], ["Al", 0.4238, 0.8478, 0.278], ["Ga", 0.4966, 0.4976, 0.5548], ["Al", 0.4008, 0.7112, 0.363], ["O", 0.5932, 0.4423, 0.5043], ["Al", 0.2034, 0.9648, 0.7462], ["O", 0.0424, 0.8094, 0.4792], ["Ga", 0.9808, 0.4955, 0.8588], ["O", 0.3476, 0.3445, 0.6754], ["O", 0.6056, 0.5152, 0.613], ["O", 0.1959, 0.1013, 0.4824], ["Al", 0.7031, 0.5676, 0.7662], ["O", 0.2764, 0.0197, 0.3953], ["Al", 0.3121, 0.5539, 0.6566], ["O", 0.4935, 0.7542, 0.4205], ["O", 0.717, 0.8649, 0.7054], ["Al", 0.1371, 0.0059, 0.359], ["O", 0.0189, 0.4199, 0.4967], ["Al", 0.8075, 0.0371, 0.4851], ["Al", 0.5141, 0.4828, 0.6719], ["Al", 0.5464, 0.2509, 0.7986], ["O", 0.3412, 0.4907, 0.5994], ["O", 0.3006, 0.7015, 0.6517], ["Al", 0.4864, 0.0476, 0.6406], ["O", 0.6204, 0.3916, 0.3719], ["Al", 0.1043, 0.0727, 0.6585], ["O", 0.7472, 0.7483, 0.35], ["O", 0.0525, 0.3198, 0.3659], ["O", 0.5142, 0.7646, 0.3062], ["O", 0.3605, 0.8386, 0.3446], ["O", 0.5546, 0.0048, 0.2632], ["Al", 0.5417, 0.9425, 0.816], ["O", 0.5089, 0.0869, 0.8266], ["O", 0.8315, 0.8546, 0.2674], ["O", 0.4712, 0.6085, 0.6908], ["Al", 0.8084, 0.2418, 0.7761], ["O", 0.6344, 0.9452, 0.4956], ["O", 0.6437, 0.4242, 0.8208], ["H", 0.9036, 0.5458, 0.2034], ["H", 0.2423, 0.108, 0.2794], ["H", 0.8708, 0.9057, 0.2361], ["H", 0.0997, 0.8801, 0.265], ["H", 0.7787, 0.2943, 0.8638], ["H", 0.2866, 0.3195, 0.9185], ["H", 0.7009, 0.9102, 0.8735], ["H", 0.2735, 0.101, 0.8986]]}, "structure_after_r2scan": {"lattice_angstrom": [[11.46, 0.0, 0.0], [-5.73, 9.924, 0.0], [0.0, 0.0, 25.604]], "sites_fractional": [["Mo", 0.2217, 0.6955, 0.066], ["Se", 0.8877, 0.3614, 0.0013], ["Se", 0.8858, 0.3583, 0.1305], ["Mo", 0.3864, 0.0286, 0.0666], ["Se", 0.0538, 0.6956, 0.0016], ["Se", 0.0566, 0.6959, 0.1306], ["Mo", 0.2192, 0.1943, 0.0679], ["Se", 0.8862, 0.8606, 0.002], ["Se", 0.8863, 0.862, 0.1317], ["Mo", 0.3871, 0.529, 0.067], ["Se", 0.054, 0.1941, 0.0019], ["Se", 0.0523, 0.1948, 0.1321], ["Mo", 0.5534, 0.8616, 0.0661], ["Se", 0.2208, 0.5279, 0.0013], ["Se", 0.2199, 0.5287, 0.1315], ["Mo", 0.5545, 0.3608, 0.0673], ["Se", 0.2176, 0.0281, 0.0032], ["Se", 0.2203, 0.0277, 0.1326], ["Mo", 0.7193, 0.6945, 0.067], ["Se", 0.3876, 0.361, 0.0034], ["Se", 0.3876, 0.3622, 0.1321], ["Mo", 0.8867, 0.0283, 0.0666], ["Se", 0.5534, 0.6944, 0.0017], ["Se", 0.553, 0.6959, 0.1319], ["Mo", 0.7193, 0.1938, 0.0658], ["Se", 0.3872, 0.863, 0.0009], ["Se", 0.3878, 0.8621, 0.131], ["Mo", 0.8877, 0.5278, 0.0665], ["Se", 0.5524, 0.1948, 0.0012], ["Se", 0.554, 0.1936, 0.1317], ["Mo", 0.0532, 0.8618, 0.0674], ["Se", 0.7204, 0.528, 0.0026], ["Se", 0.721, 0.5283, 0.1319], ["Mo", 0.0539, 0.3609, 0.0664], ["Se", 0.7204, 0.0276, 0.001], ["Se", 0.7195, 0.0281, 0.1312], ["Al", 0.6276, 0.3157, 0.6939], ["O", 0.0233, 0.0675, 0.3705], ["O", 0.5165, 0.5307, 0.4041], ["Al", 0.9225, 0.1375, 0.37], ["O", 0.9438, 0.9162, 0.6566], ["O", 0.7885, 0.6209, 0.4288], ["Al", 0.575, 0.7262, 0.735], ["O", 0.4042, 0.1087, 0.5286], ["O", 0.0935, 0.9156, 0.5612], ["O", 0.1274, 0.6811, 0.5461], ["Ga", 0.2215, 0.3701, 0.3776], ["O", 0.7674, 0.0426, 0.3277], ["O", 0.7591, 0.3828, 0.6492], ["Al", 0.2426, 0.2954, 0.6068], ["Ga", 0.6904, 0.8544, 0.3153], ["O", 0.9302, 0.3178, 0.6084], ["Al", 0.4275, 0.5849, 0.4527], ["O", 0.6194, 0.0947, 0.5958], ["Al", 0.9817, 0.2793, 0.6706], ["O", 0.2429, 0.6268, 0.7567], ["O", 0.1611, 0.9185, 0.8147], ["Ga", 0.8418, 0.4592, 0.2968], ["O", 0.7669, 0.6592, 0.7096], ["O", 0.4407, 0.2375, 0.4468], ["O", 0.7401, 0.2831, 0.3114], ["Al", 0.8072, 0.9485, 0.6494], ["O", 0.1199, 0.2642, 0.5458], ["O", 0.8238, 0.637, 0.5371], ["O", 0.8453, 0.3063, 0.8402], ["O", 0.0083, 0.8193, 0.3618], ["Al", 0.9998, 0.7351, 0.5539], ["Al", 0.327, 0.0682, 0.463], ["Al", 0.0344, 0.9524, 0.5003], ["O", 0.6063, 0.8511, 0.8584], ["O", 0.6734, 0.2659, 0.7524], ["O", 0.3552, 0.3149, 0.5501], ["Al", 0.6524, 0.1053, 0.3099], ["O", 0.9279, 0.5196, 0.2307], ["O", 0.8448, 0.1415, 0.4284], ["O", 0.088, 0.6593, 0.8301], ["O", 0.3236, 0.0584, 0.9003], ["O", 0.6485, 0.6188, 0.8899], ["O", 0.7089, 0.349, 0.5536], ["Al", 0.5572, 0.6699, 0.8522], ["O", 0.8539, 0.5062, 0.8985], ["Al", 0.4479, 0.8283, 0.479], ["Al", 0.6794, 0.5738, 0.3724], ["Ga", 0.256, 0.4127, 0.8435], ["Al", 0.0463, 0.4809, 0.3771], ["O", 0.3861, 0.9351, 0.452], ["O", 0.23, 0.3579, 0.7732], ["O", 0.8683, 0.3813, 0.4], ["O", 0.5136, 0.9372, 0.6764], ["Al", 0.6097, 0.9491, 0.5642], ["Ga", 0.76, 0.5111, 0.5959], ["O", 0.8459, 0.6523, 0.8117], ["O", 0.8339, 0.1819, 0.5217], ["O", 0.3135, 0.938, 0.6138], ["O", 0.165, 0.0866, 0.722], ["Al", 0.2689, 0.0367, 0.5743], ["O", 0.177, 0.0142, 0.2922], ["O", 0.3768, 0.5986, 0.8505], ["O", 0.2634, 0.7416, 0.2441], ["Al", 0.2928, 0.2588, 0.7387], ["O", 0.5596, 0.1056, 0.3668], ["O", 0.933, 0.6709, 0.6219], ["O", 0.5544, 0.6335, 0.5044], ["O", 0.8256, 0.1082, 0.6768], ["O", 0.8917, 0.9575, 0.4922], ["O", 0.3588, 0.8358, 0.8421], ["Ga", 0.9778, 0.709, 0.4196], ["Al", 0.9183, 0.752, 0.679], ["O", 0.7042, 0.0593, 0.7832], ["O", 0.2471, 0.5469, 0.3695], ["Al", 0.1367, 0.5918, 0.488], ["Al", 0.9914, 0.3001, 0.5473], ["O", 0.4356, 0.8328, 0.5521], ["O", 0.7227, 0.9134, 0.5925], ["O", 0.492, 0.1866, 0.6646], ["Ga", 0.0921, 0.669, 0.2625], ["O", 0.2269, 0.1286, 0.6149], ["Al", 0.2553, 0.6609, 0.8253], ["O", 0.7892, 0.5802, 0.3154], ["Al", 0.5674, 0.277, 0.5031], ["Al", 0.4514, 0.3491, 0.3979], ["Al", 0.8821, 0.7604, 0.3097], ["Ga", 0.6659, 0.997, 0.7152], ["Al", 0.7539, 0.2651, 0.5987], ["O", 0.5983, 0.6429, 0.7875], ["O", 0.0404, 0.8006, 0.7312], ["O", 0.3804, 0.2081, 0.7796], ["O", 0.0769, 0.6167, 0.4259], ["O", 0.3079, 0.6394, 0.4842], ["Al", 0.0206, 0.7516, 0.7995], ["Al", 0.6813, 0.285, 0.387], ["O", 0.2437, 0.2883, 0.8878], ["Ga", 0.2814, 0.7713, 0.5889], ["Al", 0.3951, 0.9746, 0.3845], ["O", 0.1464, 0.4376, 0.6829], ["Al", 0.701, 0.603, 0.4884], ["O", 0.3132, 0.2922, 0.3558], ["Ga", 0.3517, 0.7963, 0.7156], ["O", 0.014, 0.7792, 0.2606], ["Al", 0.2375, 0.2692, 0.4994], ["O", 0.0758, 0.2064, 0.6467], ["O", 0.322, 0.9289, 0.7353], ["O", 0.2866, 0.3971, 0.4512], ["O", 0.6748, 0.2536, 0.4577], ["O", 0.4997, 0.8189, 0.7619], ["Al", 0.8458, 0.2877, 0.4614], ["O", 0.0228, 0.5495, 0.3191], ["Al", 0.1365, 0.4437, 0.7521], ["Al", 0.7433, 0.5479, 0.8672], ["O", 0.9559, 0.3193, 0.742], ["O", 0.1224, 0.4666, 0.8351], ["O", 0.5802, 0.4279, 0.7213], ["Al", 0.3255, 0.9746, 0.8448], ["Al", 0.4121, 0.8439, 0.2772], ["Ga", 0.4869, 0.4922, 0.5546], ["Al", 0.3913, 0.7081, 0.3626], ["O", 0.5853, 0.4391, 0.5047], ["Al", 0.194, 0.9598, 0.7467], ["O", 0.0336, 0.8056, 0.4789], ["Ga", 0.974, 0.4908, 0.8583], ["O", 0.3399, 0.3394, 0.676], ["O", 0.5965, 0.5107, 0.613], ["O", 0.1861, 0.0983, 0.4821], ["Al", 0.6956, 0.5637, 0.7666], ["O", 0.2668, 0.0167, 0.395], ["Al", 0.3048, 0.551, 0.6566], ["O", 0.4836, 0.7507, 0.4202], ["O", 0.7074, 0.8614, 0.7042], ["Al", 0.1279, 0.0026, 0.3585], ["O", 0.0104, 0.4168, 0.4962], ["Al", 0.799, 0.0338, 0.4836], ["Al", 0.5056, 0.4781, 0.6722], ["Al", 0.5401, 0.2467, 0.7991], ["O", 0.3326, 0.4857, 0.5998], ["O", 0.2928, 0.6981, 0.6513], ["Al", 0.4784, 0.0442, 0.6399], ["O", 0.6112, 0.3887, 0.372], ["Al", 0.096, 0.0693, 0.6594], ["O", 0.7362, 0.7459, 0.3507], ["O", 0.043, 0.3171, 0.3654], ["O", 0.5028, 0.7599, 0.3056], ["O", 0.3505, 0.8351, 0.3443], ["O", 0.5437, 0.0008, 0.263], ["Al", 0.5358, 0.9381, 0.8161], ["O", 0.5044, 0.0826, 0.8258], ["O", 0.8199, 0.851, 0.2676], ["O", 0.4634, 0.6041, 0.6908], ["Al", 0.8014, 0.2366, 0.7759], ["O", 0.626, 0.9423, 0.4946], ["O", 0.6377, 0.4197, 0.821], ["H", 0.884, 0.5475, 0.2054], ["H", 0.2268, 0.1028, 0.2775], ["H", 0.8588, 0.8986, 0.2355], ["H", 0.0873, 0.8769, 0.2644], ["H", 0.7725, 0.2871, 0.8642], ["H", 0.308, 0.3269, 0.9161], ["H", 0.6943, 0.9067, 0.8734], ["H", 0.2663, 0.0975, 0.8978]]}, "definitions": "The barrier for holes is the channel's valence edge less the insulator's, and that for electrons is the insulator's conduction edge less the channel's. By our own rule, the glass's valence edge passes over one filled level for every 20 anions, which in oxides usually puts it 0.2 to 0.7 eV under the highest, and with nitrogen can put it further. Its conduction edge passes over up to as many empty levels that are spread over fewer than ten atoms.", "run_times": ["r²SCAN and HSE06 on the channel in our DFT code, 2 runs (3 to 12 atoms): 10 to 58 s each on 16 vCPUs (AMD EPYC).", "melt, quench and vibrations of the glass with PET-MAD, 6 runs (125 atoms): 2,874 to 4,564 s each on 4 vCPUs (AMD EPYC).", "r²SCAN relaxation of the glass in our DFT code, 6 runs (125 atoms): 117 to 201 s each on 16 vCPUs (AMD EPYC).", "levels of the glass in our DFT code, once with HSE06 and twice with dielectric-dependent PBE0, 6 runs (125 atoms): 174 to 413 s each on 16 vCPUs (AMD EPYC, Intel Xeon).", "melt and quench of the film with PET-MAD, 16 runs (162 atoms): 1,390 to 3,641 s each on 4 vCPUs (AMD EPYC, Intel Xeon).", "relaxation of the sheet on the film with PET-MAD and D3, 16 runs (198 atoms): 428 to 922 s each on 4 vCPUs (AMD EPYC, Intel Xeon).", "r²SCAN+rVV10 relaxation of the stack in our DFT code, 16 runs (198 atoms): 62 to 133 s each on 16 vCPUs (AMD EPYC)."]}